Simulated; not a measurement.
{"guest": "S", "face": "Ru(10-15)", "about": "S in place of Ru, from the face inwards. That bears on whether it gathers at the face of a growing film of Ru, or is buried in it. The face was cut from the crystal with a = 2.71, c = 4.28 Å. It has narrow (0001) terraces, between steps of both close-packed sorts.", "method": "Plane-wave PAW DFT in VASP 6.6.1, with its usual datasets at 450 eV. rev-vdW-DF2 made the structures, from the proposals of the learned potential PET-MAD. RPBE, BEEF-vdW and r²SCAN+rVV10 are single points on those, with all lengths scaled to each one's own lattice. The face is an ideal one, in a small cell with no other defect, and energies are electronic unless they say otherwise. The slab is Ru78, 9.6 Å thick with its lowest 21 atoms held, in a cell of 1.01 nm² by 23.3 Å. Its k-mesh is 2×3 shifted for structures and 3×4 shifted for energies, which are extrapolated from a Gaussian smearing of 0.2 eV, and have a dipole correction. The slab's runs have no spin, and each state was tested for a magnet from one start in rev-vdW-DF2. Against rev-vdW-DF2's, lengths are +0.9% in RPBE, +0.8% in BEEF-vdW, -0.3% in r²SCAN+rVV10. The guest is counted from H2S less H2, in the gas, and the atom that it replaces from solid Ru.", "search": "One Ru atom was replaced in each of 4 of its planes. At each site, PET-MAD relaxed 32 starts up to 1.5 Å off the site, and DFT the lowest one or two that stayed within 2.4 Å of it and left the other atoms on theirs. Any structure in which whole planes of the film had slid was set aside, even if lower, since these values are for the unfaulted film. The guest may be lower between the atoms, on top of the face, or where a neighbour has filled the site, none of which is sought here, and nor is any barrier.", "known_errors": ["Our check against measurements, mostly quoted ones, had only lone atoms in pure metals, with no halogen and only two on a lattice site. It added the interstitials' zero-point energies. For the deepest H's energy against the enthalpy of solution in the bulk, in 14 cases (H), rev-vdW-DF2 was off by a mean 0.11 eV (24% of their mean size), and by 21% in the changes between them, which met our mark. The first figure is 42% in RPBE, 52% in BEEF-vdW and 23% in r²SCAN+rVV10. For the face's state against the deepest, beside the enthalpy of segregation, in 15 cases (C, S, Si and H), rev-vdW-DF2 was off by a mean 0.29 eV (23% of their mean size), and by 56% in the changes between them, which missed our mark. The first figure is 25% in RPBE, 25% in BEEF-vdW and 30% in r²SCAN+rVV10. Those on a lattice site were off by 0.70 eV (50%) and 0.75 eV (79%), against measurements that we had marked beforehand as weak.", "In random samples, the differences between a case's states and tops moved by a mean 0.01 eV (1% of their mean size) and at most 0.10 eV, in 174 cases, with two more k-points each way in rev-vdW-DF2. Lone atoms' formation energies then moved by a mean 0.01 eV (1% of their mean size) and at most 0.14 eV, in 171 cases. The Bader charges' grid wasn't tested.", "Our DFT code, a second code with its own datasets, differed on the energies between states and tops by a mean 0.02 eV (1% of their mean size) and at most 0.14 eV, in 122 cases, and in r²SCAN+rVV10 by a mean 0.02 eV (1% of their mean size) and at most 0.15 eV, in 122 cases. It didn't repeat the formation energies.", "On lattice sites, a larger slab moved those differences in rev-vdW-DF2 by a mean 0.11 eV (13% of their mean size) and at most 0.53 eV, in 18 cases, and the formation energies by a mean 0.09 eV (5% of their mean size) and at most 0.59 eV, in 20 cases.", "Between the atoms, a larger slab moved those differences in rev-vdW-DF2 by a mean 0.08 eV (4% of their mean size) and at most 0.37 eV, in 9 cases, and the formation energies by a mean 0.05 eV (4% of their mean size) and at most 0.20 eV, in 9 cases.", "With three times the starts, on the same potential, 1 of 119 states and 1 of 15 tops were new or over 0.05 eV lower."], "sites": [{"site_under_the_outermost_atoms_Å": 0.0, "the_guest_lies": "in the site", "formation_energy_eV": {"rev-vdW-DF2": -2.16, "RPBE": -1.48, "BEEF-vdW": -1.85, "r²SCAN+rVV10": -2.21, "range": "0.73 eV, 38% of their mean size", "signs": "agree"}, "energy_over_that_at_3.9_Å_eV": {"rev-vdW-DF2": -3.89, "RPBE": -3.74, "BEEF-vdW": -3.74, "r²SCAN+rVV10": -4.17, "range": "0.43 eV, 11% of their mean size", "signs": "agree"}, "in_rev-vdW-DF2": {"move_off_the_site_Å": 0.15, "height_over_the_clean_face's_outermost_atoms_Å": -0.13, "nearest_neighbours_Å": {"Ru": [2.4, 2.58, 2.59, 2.61, 2.62, 2.77, 2.83]}, "bader_charge_e": -0.57, "largest_move_of_a_film_atom_Å": 0.1, "it_and_its_neighbours_Å": "S 0.00 0.00 -0.13; Ru 0.60 0.04 -2.45; Ru -1.78 1.13 -1.60; Ru 1.95 1.59 -0.75; Ru -1.49 -1.55 -1.60; Ru 2.25 -1.19 -0.75; Ru -0.39 2.74 0.02; Ru 0.21 -2.82 0.02"}}, {"site_under_the_outermost_atoms_Å": 0.8, "the_guest_lies": "beside or over the vacancy, rather than in it", "formation_energy_eV": {"rev-vdW-DF2": -0.64, "RPBE": -0.13, "BEEF-vdW": -0.47, "r²SCAN+rVV10": -0.62, "range": "0.51 eV, 110% of their mean size", "signs": "agree"}, "energy_over_that_at_3.9_Å_eV": {"rev-vdW-DF2": -2.37, "RPBE": -2.39, "BEEF-vdW": -2.37, "r²SCAN+rVV10": -2.58, "range": "0.21 eV, 9% of their mean size", "signs": "agree"}, "in_rev-vdW-DF2": {"move_off_the_site_Å": 1.46, "height_over_the_clean_face's_outermost_atoms_Å": 0.32, "nearest_neighbours_Å": {"Ru": [2.29, 2.39, 2.42]}, "bader_charge_e": -0.45, "largest_move_of_a_film_atom_Å": 0.28, "it_and_its_neighbours_Å": "S 0.00 0.00 0.32; Ru -0.15 -2.01 -0.76; Ru -2.29 -0.55 -0.07; Ru 1.73 -0.22 -1.36"}}, {"site_under_the_outermost_atoms_Å": 2.3, "the_guest_lies": "in the site", "formation_energy_eV": {"rev-vdW-DF2": 1.23, "RPBE": 1.76, "BEEF-vdW": 1.42, "r²SCAN+rVV10": 1.35, "range": "0.53 eV, 37% of their mean size", "signs": "agree"}, "energy_over_that_at_3.9_Å_eV": {"rev-vdW-DF2": -0.5, "RPBE": -0.51, "BEEF-vdW": -0.48, "r²SCAN+rVV10": -0.62, "range": "0.14 eV, 27% of their mean size", "signs": "agree"}, "in_rev-vdW-DF2": {"move_off_the_site_Å": 0.7, "height_over_the_clean_face's_outermost_atoms_Å": -2.03, "nearest_neighbours_Å": {"Ru": [2.31, 2.31, 2.32, 2.32, 2.51, 2.51]}, "bader_charge_e": -0.4, "largest_move_of_a_film_atom_Å": 0.17, "it_and_its_neighbours_Å": "S 0.00 0.00 -2.03; Ru -1.84 1.23 -1.38; Ru -1.53 -1.60 -1.38; Ru 0.89 -1.23 -0.27; Ru 0.61 1.39 -0.27; Ru -0.95 1.25 -3.99; Ru -0.66 -1.42 -3.99"}}, {"site_under_the_outermost_atoms_Å": 3.9, "the_guest_lies": "in the site", "formation_energy_eV": {"rev-vdW-DF2": 1.72, "RPBE": 2.26, "BEEF-vdW": 1.9, "r²SCAN+rVV10": 1.96, "range": "0.54 eV, 28% of their mean size", "signs": "agree"}, "in_rev-vdW-DF2": {"move_off_the_site_Å": 0.46, "height_over_the_clean_face's_outermost_atoms_Å": -4.33, "nearest_neighbours_Å": {"Ru": [2.33, 2.33, 2.34, 2.76, 2.76, 2.8, 2.8, 2.81, 2.82]}, "bader_charge_e": -0.42, "largest_move_of_a_film_atom_Å": 0.1, "it_and_its_neighbours_Å": "S 0.00 0.00 -4.33; Ru -1.50 1.23 -5.62; Ru -1.20 -1.53 -5.62; Ru 0.91 0.10 -6.48; Ru 2.21 1.62 -4.67; Ru 2.51 -1.11 -4.67; Ru -2.23 1.13 -3.06; Ru -1.93 -1.58 -3.07; Ru 0.43 -2.74 -3.86; Ru -0.17 2.77 -3.86"}}], "doubts": ["Some of these results are doubtful; see the notes after them."], "notes_on_the_results": {"doubts": ["The state at 0.8 Å isn't the lowest that was found. A structure with the guest over 2.4 Å from the site lies 0.88 eV lower, in rev-vdW-DF2 on the structures' mesh, and such structures weren't sought for themselves.", "The state at 2.3 Å isn't the lowest that was found. A structure with the guest over 2.4 Å from the site lies 1.89 eV lower, in rev-vdW-DF2 on the structures' mesh, and such structures weren't sought for themselves."]}, "run_times": ["rev-vdW-DF2 single points on a crystal at several volumes in VASP (2 atoms): 370 s on 16 vCPUs (AMD EPYC).", "RPBE single points on a crystal at several volumes in VASP (2 atoms): 45 s on 16 vCPUs (AMD EPYC).", "BEEF-vdW single points on a crystal at several volumes in VASP (2 atoms): 384 s on 16 vCPUs (AMD EPYC).", "r²SCAN+rVV10 single points on a crystal at several volumes in VASP (2 atoms): 132 s on 16 vCPUs (AMD EPYC).", "a search with the learned potential PET-MAD, 5 runs (78 atoms): 61 to 119 s each on 16 vCPUs (AMD EPYC).", "rev-vdW-DF2 relaxation of a slab in VASP, with the learned potential PET-MAD choosing the steps, 12 runs (78 atoms): 1,558 to 3,910 s each on 16 vCPUs (AMD EPYC, Intel Xeon).", "rev-vdW-DF2 single point on a slab in VASP, with Bader's charges by critic2, 7 runs (78 atoms): 999 to 2,199 s each on 16 vCPUs (AMD EPYC, Intel Xeon).", "RPBE, BEEF-vdW and r²SCAN+rVV10 single points on a slab in VASP, 5 runs (78 atoms): 5,318 to 9,891 s each on 16 vCPUs (AMD EPYC, Intel Xeon).", "rev-vdW-DF2 test for spin in VASP, 5 runs (78 atoms): 2,540 to 4,189 s each on 16 vCPUs (AMD EPYC).", "rev-vdW-DF2 relaxation of a molecule, and its single points in four functionals, in VASP, 2 runs (2 to 3 atoms): 132 to 206 s each on 16 vCPUs (AMD EPYC)."]}